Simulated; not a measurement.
{"formula": "ZrHSeI", "space_group": "R3m", "property": "refractive index and optical absorption", "method": {"name": "r²SCAN+rVV10 by independent particles, moved to HSE06's gap, without excitons, local fields, phonons or spin–orbit coupling", "program": "dft", "known_error": "In our tests on 54 crystals with direct gaps over 1.2 eV, it missed the refractive index measured below the gap by 3% on average, while Abbe numbers were about a quarter too high, and absorption near the edge was often only half the measured."}, "notes": ["Local fields would lower the index and the absorption most for light polarised perpendicular to its layers. In our tests on four layered semiconductors, that index less the one within the layers was 0.2 to 0.6 too high, so a large birefringence may be half the real one, and a small one many times too small or of the wrong sign.", "The onsets share the error of HSE06's gap. In our tests on 150 semiconductors to which it gave 1 to 4 eV, HSE06 missed the measured gap by 0.3 eV on average, and was up to about 1 eV too narrow in ionic ones.", "Coordinates of k are in the reciprocal axes of the conventional cell.", "The remaining notes are on the crystal's structure and ground state.", "The gap in r²SCAN+rVV10 is typically 20 to 30% too narrow, by our tests."], "caution": "Some of these results are doubtful; see the notes after them.", "structure": {"cell": {"a": 3.689, "c": 21.214}, "sites": [["Zr", "3a", 0, 0, 0], ["H", "3a", 0, 0, 0.3394], ["Se", "3a", 0, 0, 0.5874], ["I", "3a", 0, 0, 0.7667]], "relaxed_in": "r²SCAN+rVV10", "starting_structure": "a calculated one from the Alexandria database"}, "values": {"refractive_index_at_long_wavelengths": 2.87, "electronic_permittivity": 8.21, "refractive_index_at_589_nm": 3.18, "refractive_index_at_589_nm_by_polarisation": {"across c": 3.26, "along c": 3.02}, "birefringence_at_long_wavelengths": 0.158, "birefringence_at_589_nm": 0.241, "abbe_number": null, "onset_of_direct_absorption_at_1_per_μm_eV": 2.63, "onset_above_band_gap_eV": 0.38, "onset_of_direct_absorption_at_10_per_μm_eV": 2.69, "direct_absorption_at_589_nm_per_μm": 0, "efficiency_of_an_ideal_solar_cell_0.5_μm_thick_by_direct_absorption_percent": 8.4}, "ground_state": {"method": "r²SCAN+rVV10", "program": "dft", "energy_above_hull_meV_per_atom": 0, "magnetic_order": "none"}, "notes_on_the_results": {"notes": ["Every transition is moved up by 0.48 eV, which makes the least direct gap 2.63 eV, as in HSE06. The band gap in HSE06 is 2.25 eV, and without phonons nothing is absorbed between the two.", "The transition across r²SCAN+rVV10's least direct gap, at a point near k = (0.1, 0.1, 0), is allowed: its Kane energy 2|p|²/m is 1.02 eV, as a mean over polarisations (0.84 across c and 1.4 along c).", "Up to 10 eV, the mean ε₂, smoothed by 0.1 eV, has peaks of 5.0 at 2.9 eV, 14 at 4.3 eV, 13 at 5.5 eV and 4.9 at 8.3 eV.", "The mean index rises by 0.4884 from 656 to 486 nm, for an Abbe number of 4.5, which doesn't count, since the crystal absorbs at or near those wavelengths.", "Sunlight (AM1.5G) offers 9.8 mA/cm² above the band gap of 2.25 eV, of which a film 500 nm thick on a mirror, with no reflection at its front, absorbs 4.8 by direct transitions. With only the radiative loss of a perfect absorber with that gap, a film's efficiency would be 8.4%. With so indirect a gap a real film also absorbs with a phonon's help, as silicon does, and could be far more efficient.", "Spin–orbit coupling, which is left out, narrows the least direct gap by 0.15 eV, and may move the onsets by as much."]}, "run_times": {"this_property": ["HSE06 single point with band energies (4 atoms, 108 k-points, bands at 5 k-points): 9 s on 16 vCPUs (AMD EPYC).", "r²SCAN+rVV10 single point with independent-particle optics (4 atoms, 242 k-points, 121-point k-mesh for the optics, 45 bands, k·p interpolation between the k-points): 15 s on 4 vCPUs (AMD EPYC).", "r²SCAN+rVV10 single point with independent-particle optics (4 atoms, 242 k-points, 1 k-point for the optics, 13 empty bands): 13 s on 4 vCPUs (AMD EPYC).", "Together these used 4.3 vCPU-minutes."]}}